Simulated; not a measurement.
{"formula": "C", "crystal": "diamond", "space_group": "Fd-3m", "property": "how much a point defect lowers the lattice thermal conductivity", "of": {"defect": "B on C's site", "site": "8a (0.125, 0.125, 0.125)", "charge": -1, "unpaired_electrons": 0, "guest's_distance_from_that_site_in_r²SCAN_Å": 0.0, "masses_amu": {"B": 10.8, "C": 12.0}, "1e20_per_cm3_as_percent_of_the_atoms": 0.056}, "series": ["Defects on C's site in diamond, at a charge of −1, as scatterers of heat", "B on C's site in diamond, at each charge, as a scatterer of heat", "B on C's site in different crystals, at a charge of −1, as a scatterer of heat"], "method": {"programs": "VASP 6.6.1 for the forces, phono3py 4.13 for three-phonon scattering and the Boltzmann equation, FourPhonon 1.3 for four-phonon scattering, and our own scripts for the sum over the three lowest branches, isotope scattering (by Tamura's formula), relaxations, force constants and T-matrix", "steps": ["The defect's spin and starting structure were taken from a separate search of ours in VASP, among several structures.", "It was relaxed in r²SCAN in supercells of 64 and 216 sites, and from r²SCAN's structure in HSE06 and in PBEsol in 64, each at that method's own lattice constants, in a uniform background charge. Since one k-point can distort a defect in the small supercell, r²SCAN relaxed it there with 4 symmetric ones, and the force that one alone then leaves was taken out of the other two methods' relaxations. Its distances and stretching constants are given for the large supercell in r²SCAN, and for the small one in the other two.", "In each of those, force constants were calculated for the guest and its first neighbours, and for any far-moved or spin-bearing atoms and their neighbours, by moves of ±0.02 Å, with symmetry used for equivalent atoms. In r²SCAN's small supercell that was done for the nearest 17 atoms, out to about the second neighbours, and every method takes the outer ones' part from there. HSE06 and PBEsol take the change from the small supercell to the large one from r²SCAN. Further out, to about 7 Å, the change in the force constants comes from the defect's strain and the pure crystal's third-order constants.", "Each phonon's rate of scattering is the T-matrix's, which holds to all orders for one defect in an endless crystal (after Mingo and others, 2010). It's averaged over the defect's orientations, multiplied by the concentration, and added to the phonon's other rates. A rate that is given for a frequency is a weighted mean over the phonons within about 12% of it, each scaled to it as the fourth power (or within about 20% and as the square, for the pure crystal's). So near a sharp resonance it can be far from the rate at that very frequency. Mass and bonds interfere, so their separate parts don't add up to the whole. A resonance here is a frequency at which one scattering channel's phase shift rises through an odd multiple of π/2, where that channel scatters as strongly as it can. It may be sharp or very broad, and is counted only if the shift goes on by at least 0.1π before it falls back. The shifts are found with the crystal's spectrum smoothed over about 0.2% of its highest frequency, so a resonance that needs a sharper feature of that spectrum, such as a flat band's edge, isn't counted. In 200 tests on coarser grids of frequencies and wavevectors, 96% gave the same result within 3%. In the others the lowest resonance moved by up to 60%, or was found on only one grid.", "The pure crystal was relaxed in each method, at 0 K and with no thermal expansion. HSE06's was relaxed in r²SCAN with the hybrid's change in the forces and stress added, as found in a supercell of 64 atoms.", "Its harmonic force constants come from moving each atom by ±0.02 Å, in r²SCAN in a supercell of 216 atoms. HSE06's and PBEsol's are those, plus the method's own difference from r²SCAN in 64 atoms. Each supercell has one k-point, away from Γ, and a cutoff of 420 eV.", "Its third- and fourth-order constants were fitted to the forces in small, randomly shaken supercells, in r²SCAN and in PBEsol. HSE06 has no fit of its own. It takes r²SCAN's, with the third order multiplied by 1.06, the ratio of the two methods' cubic forces in one shaken supercell.", "The conductivity is the lattice's alone, with three-phonon, four-phonon and natural isotope scattering, and is a mean over directions unless one is named. Relaxation times were summed over a mesh of 29,791 wavevectors, except in the three lowest branches, which our own script summed over 6,000 distinct ones that crowd towards Γ. There the three- and four-phonon rates are interpolated, with the three-phonon ones near Γ calculated on meshes two and four times as fine. For longer waves than were calculated, both are taken to fall as the square of the frequency. What the full solution of the Boltzmann equation adds to the relaxation times' result was taken from a mesh of 9,261 wavevectors, and the tunnelling between branches was added."], "known_error": "This method missed our pass mark against measurements at 300 K. For 11 impurities that give few free carriers, r²SCAN's added thermal resistivity is typically off by a factor of 1.6, either way, where the mark was 1.5. The worst three are off by 2.5 to 3, and the conductivity itself typically by 22%. Of 21 pairs of their samples that differ clearly, 15 are in the right order. A twelfth impurity gave no result. It's much worse for dopants that give free carriers. For five in Si, 3C-SiC and GaN, the measured added resistivity is typically four times r²SCAN's, and can be far more, probably because the carriers' own scattering is left out. So these values aren't those of a crystal with that many free carriers. The change in the force constants is cut off beyond the nearest atoms, in every method alike. Against r²SCAN's own forces for a frozen sound wave, on ten dopants, that put the bonds' part of the scattering off by about 10% in the middle of the acoustic band, and by a typical factor of 1.5 (2.7 at worst) at the lowest frequencies tested, either way. Against published calculations of 12 defects, r²SCAN's added resistivity is within 40% for nine. For three shallow dopants it's about two to four times smaller than theirs, which we haven't explained."}, "results": {"r²SCAN": {"mean_conductivity_at_300_K_without_free_carriers_W_per_m_K": {"pure": 2250, "1e17 per cm³": 2250, "1e18 per cm³": 2250, "1e19 per cm³": 2220, "1e20 per cm³": 1970, "1e21 per cm³": 1220}, "defects_per_cm3_that_lower_it_by": {"a tenth": 7.7e+19, "half": "over 1e21"}, "with_1e20_defects_per_cm3": {"fall_at_300_K_percent": 12, "added_thermal_resistivity_at_300_K_m_K_per_kW": 0.062, "conductivity_at_300_K_with_part_of_the_scattering_W_per_m_K": {"the change of mass alone": 2220, "the change of the bonds alone": 1940}, "other_conductivities_W_per_m_K": {"at 200 K": {"pure": 4770, "with_defects": 4110}, "at 400 K": {"pure": 1540, "with_defects": 1390}, "at 600 K": {"pure": 964, "with_defects": 901}, "with boundaries that limit free paths to 20 nm, at 300 K": {"pure": 77.9, "with_defects": 76.9}, "with boundaries that limit free paths to 100 nm, at 300 K": {"pure": 314, "with_defects": 300}, "with boundaries that limit free paths to 1000 nm, at 300 K": {"pure": 1220, "with_defects": 1090}}, "below_which_half_of_the_heat_is_carried_by_relaxation_times_at_300_K": {"frequency_THz": {"pure": 14}, "free_path_nm": {"pure": 500}}, "mean_scattering_rates_of_phonons_at_300_K_per_ns": {"4 THz": {"by_the_defects": 0.0055, "by_their_mass_alone": 0.00042, "by_their_bonds_alone": 0.0051, "in_the_pure_crystal": 4.3}, "6 THz": {"by_the_defects": 0.029, "by_their_mass_alone": 0.0022, "by_their_bonds_alone": 0.027, "in_the_pure_crystal": 8.7}, "8 THz": {"by_the_defects": 0.094, "by_their_mass_alone": 0.0074, "by_their_bonds_alone": 0.089, "in_the_pure_crystal": 13}, "12 THz": {"by_the_defects": 0.57, "by_their_mass_alone": 0.044, "by_their_bonds_alone": 0.56, "in_the_pure_crystal": 19}, "16 THz": {"by_the_defects": 3.7, "by_their_mass_alone": 0.22, "by_their_bonds_alone": 4.2, "in_the_pure_crystal": 21}, "24 THz": {"by_the_defects": 8.4, "by_their_mass_alone": 0.98, "by_their_bonds_alone": 12, "in_the_pure_crystal": 40}}}, "lowest_resonance": "none up to 28 THz, below which over 90% of the pure crystal's heat is carried", "the_guest's_neighbours": [{"to": "4 C", "distance_Å": 1.58, "stretching_constant_eV_per_Å2": 15.9}], "C's_neighbours_in_the_pure_crystal": [{"to": "4 C", "distance_Å": 1.54, "stretching_constant_eV_per_Å2": 13.8}], "principal_stiffnesses_against_moving_that_atom_alone_eV_per_Å2": {"B": [42.0, 42.0, 42.0], "C in the pure crystal": [46.2, 46.2, 46.2]}}, "HSE06": {"mean_conductivity_at_300_K_without_free_carriers_W_per_m_K": {"pure": 2510, "1e17 per cm³": 2510, "1e18 per cm³": 2510, "1e19 per cm³": 2470, "1e20 per cm³": 2190, "1e21 per cm³": 1350}, "defects_per_cm3_that_lower_it_by": {"a tenth": 7.3e+19, "half": "over 1e21"}, "with_1e20_defects_per_cm3": {"fall_at_300_K_percent": 13, "added_thermal_resistivity_at_300_K_m_K_per_kW": 0.058, "conductivity_at_300_K_with_part_of_the_scattering_W_per_m_K": {"the change of mass alone": 2480, "the change of the bonds alone": 2150}, "other_conductivities_W_per_m_K": {"at 200 K": {"pure": 5440, "with_defects": 4640}, "at 400 K": {"pure": 1700, "with_defects": 1520}, "at 600 K": {"pure": 1060, "with_defects": 988}, "with boundaries that limit free paths to 20 nm, at 300 K": {"pure": 79.3, "with_defects": 78.2}, "with boundaries that limit free paths to 100 nm, at 300 K": {"pure": 323, "with_defects": 308}, "with boundaries that limit free paths to 1000 nm, at 300 K": {"pure": 1300, "with_defects": 1140}}, "below_which_half_of_the_heat_is_carried_by_relaxation_times_at_300_K": {"frequency_THz": {"pure": 14}, "free_path_nm": {"pure": 580}}, "mean_scattering_rates_of_phonons_at_300_K_per_ns": {"4 THz": {"by_the_defects": 0.0061, "by_their_mass_alone": 0.0004, "by_their_bonds_alone": 0.0057, "in_the_pure_crystal": 3.3}, "6 THz": {"by_the_defects": 0.031, "by_their_mass_alone": 0.0021, "by_their_bonds_alone": 0.029, "in_the_pure_crystal": 6.9}, "8 THz": {"by_the_defects": 0.1, "by_their_mass_alone": 0.007, "by_their_bonds_alone": 0.097, "in_the_pure_crystal": 11}, "12 THz": {"by_the_defects": 0.6, "by_their_mass_alone": 0.042, "by_their_bonds_alone": 0.6, "in_the_pure_crystal": 17}, "16 THz": {"by_the_defects": 3.9, "by_their_mass_alone": 0.2, "by_their_bonds_alone": 4.5, "in_the_pure_crystal": 19}, "24 THz": {"by_the_defects": 9.7, "by_their_mass_alone": 0.95, "by_their_bonds_alone": 14, "in_the_pure_crystal": 38}}}, "lowest_resonance": "none up to 28 THz, below which over 90% of the pure crystal's heat is carried", "the_guest's_neighbours": [{"to": "4 C", "distance_Å": 1.57, "stretching_constant_eV_per_Å2": 17.2}], "C's_neighbours_in_the_pure_crystal": [{"to": "4 C", "distance_Å": 1.53, "stretching_constant_eV_per_Å2": 15.6}], "principal_stiffnesses_against_moving_that_atom_alone_eV_per_Å2": {"B": [43.6, 43.6, 43.6], "C in the pure crystal": [48.9, 48.9, 48.9]}}, "PBEsol": {"mean_conductivity_at_300_K_without_free_carriers_W_per_m_K": {"pure": 2220, "1e17 per cm³": 2220, "1e18 per cm³": 2220, "1e19 per cm³": 2190, "1e20 per cm³": 1940, "1e21 per cm³": 1200}, "defects_per_cm3_that_lower_it_by": {"a tenth": 7.5e+19, "half": "over 1e21"}, "with_1e20_defects_per_cm3": {"fall_at_300_K_percent": 13, "added_thermal_resistivity_at_300_K_m_K_per_kW": 0.065, "conductivity_at_300_K_with_part_of_the_scattering_W_per_m_K": {"the change of mass alone": 2190, "the change of the bonds alone": 1910}, "other_conductivities_W_per_m_K": {"at 200 K": {"pure": 4770, "with_defects": 4090}, "at 400 K": {"pure": 1510, "with_defects": 1360}, "at 600 K": {"pure": 934, "with_defects": 872}, "with boundaries that limit free paths to 20 nm, at 300 K": {"pure": 79.5, "with_defects": 78.4}, "with boundaries that limit free paths to 100 nm, at 300 K": {"pure": 319, "with_defects": 304}, "with boundaries that limit free paths to 1000 nm, at 300 K": {"pure": 1210, "with_defects": 1070}}, "below_which_half_of_the_heat_is_carried_by_relaxation_times_at_300_K": {"frequency_THz": {"pure": 14}, "free_path_nm": {"pure": 490}}, "mean_scattering_rates_of_phonons_at_300_K_per_ns": {"4 THz": {"by_the_defects": 0.0064, "by_their_mass_alone": 0.00045, "by_their_bonds_alone": 0.006, "in_the_pure_crystal": 4.1}, "6 THz": {"by_the_defects": 0.032, "by_their_mass_alone": 0.0023, "by_their_bonds_alone": 0.031, "in_the_pure_crystal": 8.2}, "8 THz": {"by_the_defects": 0.11, "by_their_mass_alone": 0.0079, "by_their_bonds_alone": 0.1, "in_the_pure_crystal": 13}, "12 THz": {"by_the_defects": 0.67, "by_their_mass_alone": 0.048, "by_their_bonds_alone": 0.68, "in_the_pure_crystal": 19}, "16 THz": {"by_the_defects": 4.9, "by_their_mass_alone": 0.25, "by_their_bonds_alone": 5.7, "in_the_pure_crystal": 22}, "24 THz": {"by_the_defects": 8.6, "by_their_mass_alone": 0.94, "by_their_bonds_alone": 12, "in_the_pure_crystal": 42}}}, "lowest_resonance": "none up to 28 THz, below which over 90% of the pure crystal's heat is carried", "the_guest's_neighbours": [{"to": "4 C", "distance_Å": 1.58, "stretching_constant_eV_per_Å2": 16.2}], "C's_neighbours_in_the_pure_crystal": [{"to": "4 C", "distance_Å": 1.54, "stretching_constant_eV_per_Å2": 14.2}], "principal_stiffnesses_against_moving_that_atom_alone_eV_per_Å2": {"B": [41.0, 41.0, 41.0], "C in the pure crystal": [45.1, 45.1, 45.1]}}}, "agreement": "At 300 K, 1e20 of these defects per cm³ lower the mean conductivity by 12% in r²SCAN, 13% in HSE06 and 13% in PBEsol. So the methods agree closely on the added resistivity, whose largest value is 1.11 times the smallest. Beside that of the C that it replaces, the guest's mean stiffness is 9% lower in r²SCAN, 11% lower in HSE06 and 9% lower in PBEsol. In every method the change of the bonds alone scatters more than that of mass. None of them has a resonance in the range that was searched.", "structure": {"host": {"cell_in_Å": {"r²SCAN": {"a": 3.561}, "HSE06": {"a": 3.543}, "PBEsol": {"a": 3.555}}, "sites_in_r²SCAN": [["C", "8a", 0.125, 0.125, 0.125]], "origin_choice": 2, "starting_structure": "a measured one from the Crystallography Open Database"}, "the_guest's_place_in_r²SCAN_as_fractions_of_the_cell": [0.125, 0.125, 0.125], "nearby_atoms_in_r²SCAN_in_Å_from_the_guest_with_x_along_a_and_y_in_the_plane_of_a_and_b": [["B", 0.0, 0.0, 0.0], ["C", 0.91, -0.91, 0.91], ["C", 0.91, 0.91, -0.91], ["C", -0.91, 0.91, 0.91], ["C", -0.91, -0.91, -0.91], ["C", -0.01, -1.79, -1.79], ["C", 1.79, 0.01, -1.79], ["C", 1.79, -1.79, 0.01], ["C", -0.01, 1.79, 1.79], ["C", -1.79, -1.79, -0.01], ["C", -1.79, 0.01, 1.79], ["C", 1.79, 1.79, -0.01], ["C", 0.01, 1.79, -1.79], ["C", -1.79, -0.01, -1.79], ["C", -1.79, 1.79, 0.01], ["C", 0.01, -1.79, 1.79], ["C", 1.79, -0.01, 1.79]]}, "notes": {"on all the methods": ["These values are for this defect alone, spread at random, with no clusters or precipitates. The higher concentrations may be far more than the crystal can dissolve.", "A charged defect comes with free carriers or with other defects that balance its charge, and their own scattering is left out, as is any heat that carriers conduct. For a shallow dopant, the free carriers can scatter more than the dopant does.", "Spin–orbit coupling is left out.", "In r²SCAN, the added resistivity at 1e20 per cm³ changes by 0.44% without the finest mesh of wavevectors, by relaxation times, and by 9% if the second neighbours' own force constants come from the strain alone.", "The pure crystal's own force constants and scattering rates were calculated once beforehand, in 65 core-hours, which the runs below leave out.", "VASP prints its BRMIX warning once in a charged cell's first, rough run, since that starts from neutral atoms' density. That one is harmless."]}, "run_times": ["r²SCAN relaxation in VASP (64 atoms): 117 s on 32 vCPUs (Intel Xeon).", "r²SCAN relaxation in VASP, 2 runs (64 to 216 atoms): 23 to 468 s each on 16 vCPUs (Intel Xeon).", "r²SCAN force constants in VASP, 2 runs (64 to 216 atoms): 328 to 1,333 s each on 16 vCPUs (AMD EPYC, Intel Xeon).", "the change in the force constants, and the supercell's stability, 4 runs: 2 to 3 s each on 4 vCPUs (AMD EPYC).", "the T-matrix, and the Boltzmann equation in phono3py, 3 runs: 289 to 445 s each on 16 vCPUs (AMD EPYC, Intel Xeon).", "the scattering's phase shifts, for any resonances, 3 runs: 93 to 125 s each on 16 vCPUs (AMD EPYC, Intel Xeon).", "HSE06 relaxation in VASP (64 atoms): 137 s on 16 vCPUs (AMD EPYC).", "HSE06 force constants in VASP (64 atoms): 432 s on 16 vCPUs (AMD EPYC).", "PBEsol relaxation in VASP (64 atoms): 29 s on 16 vCPUs (AMD EPYC).", "PBEsol force constants in VASP (64 atoms): 83 s on 16 vCPUs (Intel Xeon)."]}